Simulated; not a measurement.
{"formula": "Ba(PF6)2", "space_group": "P1", "property": "large polarons", "method": {"name": "r²SCAN+rVV10, by Fröhlich's model and Feynman's solution of it, from the band masses, the Born charges and the vibrations at Γ, with the response to a field in r²SCAN", "program": "dft", "known_error": "In our tests on six simple semiconductors and halides, the electrons' coupling lay within 20% of the value that follows from measurements in five (listed by Devreese, arXiv:cond-mat/0004497) and was half of it in CuCl (whose measured phonon we took from memory), and holes, edges of d or f bands and compounds of Pb, Bi or Po weren't tested."}, "notes": ["Masses are in electron masses, at the polar phonons' energy from each band edge, and α is the Fröhlich coupling. The model leaves out short-range forces, which can trap a carrier whatever its α.", "Here k is in the reciprocal vectors of the cell that is given.", "The remaining notes are on the crystal's structure and ground state.", "The gap of a halide in r²SCAN+rVV10 is typically 25 to 35% too narrow, by our tests."], "caution": "Some of these results are doubtful; see the notes after them.", "structure": {"cell": {"a": 4.882, "b": 5.206, "c": 9.242, "alpha": 76, "beta": 74.51, "gamma": 62.12}, "sites": [["Ba", "1a", 0, 0, 0], ["P", "1a", 0.4974, 0.545, 0.2657], ["P", "1a", 0.8795, 0.6899, 0.7357], ["F", "1a", 0.0377, 0.5253, 0.8971], ["F", "1a", 0.0714, 0.8837, 0.7053], ["F", "1a", 0.1601, 0.4382, 0.6507], ["F", "1a", 0.1211, 0.73, 0.2947], ["F", "1a", 0.4594, 0.4692, 0.1036], ["F", "1a", 0.4799, 0.2525, 0.3504], ["F", "1a", 0.5154, 0.848, 0.1559], ["F", "1a", 0.539, 0.6333, 0.4045], ["F", "1a", 0.5938, 0.9377, 0.8456], ["F", "1a", 0.6796, 0.4954, 0.7939], ["F", "1a", 0.7134, 0.8556, 0.5973], ["F", "1a", 0.8758, 0.3745, 0.2088]], "relaxed_in": "r²SCAN+rVV10", "starting_structure": "a guess, made by putting other elements into another crystal's structure, and relaxing or resizing it with learned potentials"}, "values": {"electron_frohlich_coupling": 5.43, "electron_polaron_binding_meV": 215, "electron_polaron_mass_m_e": null, "hole_frohlich_coupling": 30.7, "hole_polaron_binding_meV": null, "hole_polaron_mass_m_e": null, "mean_longitudinal_polar_phonon_meV": 36}, "ground_state": {"method": "r²SCAN+rVV10", "program": "dft", "energy_above_hull_meV_per_atom": 0, "magnetic_order": "none"}, "notes_on_the_results": {"notes": ["ε∞ is 1.95 and ε₀ is 4.58, and 1/ε∞ − 1/ε₀, as a mean over directions, is 0.293. The longitudinal polar modes that screen most lie between 9 and 118 meV. One mean stands for them only roughly.", "Electrons, at Γ: the conductivity mass is 0.71, and α uses ⟨√m⟩² = 0.72. Summed over the polar modes, α is 5.43, and with a mean phonon of 36 meV the length √(ħ/2mω) is 12.0 Å. The polaron is bound by 215 meV, and its mass is 3.7. With the band's anisotropy, the coupling is taken to add to the polaron's mass as α = 5.57 would in a round band. The polaron's mass counts as no value, since at so strong a coupling it rises steeply with any error in α, and the carrier may trap itself.", "Holes, at the zone-boundary point k = (0, 0.5, 0.5): the conductivity mass is 15, and α uses ⟨√m⟩² = 22. Summed over the polar modes, α is 30.72, and with a mean phonon of 36 meV the length √(ħ/2mω) is 2.2 Å. The polaron is bound by 3670 meV, and its mass is 1200000. With the band's anisotropy, the coupling is taken to add to the polaron's mass as α = 44.94 would in a round band. By direction and band, the masses run from about 5.3 to 90 or more, so one mass stands for them only roughly. The polaron's binding and mass count as no value, since so strongly coupled a carrier may well trap itself and hop, which a large polaron's model doesn't describe.", "The remaining notes are on the crystal's structure and ground state.", "Learned potentials relaxed some other structures of this formula and put them higher, and DFT didn't calculate them, so one may still be lower."]}, "run_times": {"this_property": ["r²SCAN+rVV10 finite-difference Γ-point phonons with their ground state (15 atoms, 60 k-points): 99 s on 16 vCPUs (AMD EPYC).", "r²SCAN DFPT permittivity and Born charges with their ground state (15 atoms, 60 k-points, further k-points of its own for the field's response): 20 s on 16 vCPUs (Intel Xeon).", "r²SCAN+rVV10 single point with band energies, 2 runs (15 atoms, 60 k-points, bands at 189 k-points): 28 to 31 s each on 16 vCPUs (Intel Xeon).", "Together these used 47 vCPU-minutes."]}}